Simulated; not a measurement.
{"formula": "CuReF6", "space_group": "P-1", "property": "band gap", "method": {"name": "HSE06, without phonons or spin–orbit coupling", "program": "dft", "known_error": "In our tests on 44 magnetic insulators of 3d metals, HSE06 missed the measured gap, mostly an edge of absorption, by 0.7 eV on average, and was usually too wide."}, "notes": ["Whether the gap is direct is judged in the zone of the magnetic cell, which is twice as large as the crystal's primitive cell and folds its bands.", "Spin–orbit coupling, which is left out, may change this gap.", "The remaining notes are on the crystal's structure and ground state.", "The magnetic orders were compared without spin–orbit coupling, which is strong on Re, and can change which is lowest.", "r²SCAN can choose the wrong magnetic order, or give one to a crystal that really has none."], "structure": {"cell": {"a": 4.949, "b": 5.03, "c": 5.38, "alpha": 63.91, "beta": 89.75, "gamma": 61.32}, "sites": [["Cu", "1a", 0, 0, 0], ["Re", "1f", 0.5, 0, 0.5], ["F", "2i", 0.1162, 0.1386, 0.2507], ["F", "2i", 0.248, 0.1469, 0.745], ["F", "2i", 0.4174, 0.4652, 0.2662]], "relaxed_in": "r²SCAN", "starting_structure": "a calculated one from the Alexandria database"}, "values": {"band_gap_eV": 2.18, "gap_type": "indirect, but nearly direct", "least_direct_gap_eV": 2.21, "band_gap_with_spin_orbit_eV": null}, "ground_state": {"method": "r²SCAN", "program": "dft", "energy_above_hull_meV_per_atom": 0, "band_gap_eV": 0.38, "band_gap_with_spin_orbit_eV": 0.34, "magnetic_order": "antiferromagnetic"}, "notes_on_the_results": {"notes": ["HSE06 with spin–orbit coupling isn't set up here for magnets. The change that the coupling makes in r²SCAN would leave a gap of 2.14 eV, but what it does to this partly filled shell there needn't hold in HSE06.", "The remaining notes are on the crystal's structure and ground state.", "The crystal's relaxation began in space group R-3 with 8 atoms in the primitive cell, and didn't keep that symmetry."]}, "run_times": {"this_property": ["HSE06 single point with band energies (16 atoms, 40 k-points, bands at 7 k-points, spin-polarised): 87 s on 16 vCPUs (Intel Xeon)."]}}